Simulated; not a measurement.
{"material": "amorphous SiO₂/largely crystalline HfO₂ with an oxide layer of 50% Hg and 50% Yb", "family": "dipole layers between amorphous silica and largely crystalline hafnia", "design": {"dopant": "Yb", "codopant": "Hg", "share": 50}, "added_cations_1e14_per_cm2": {"Hg": 3.63, "Yb": 3.63}, "method": "Learned potentials made this structure. NEP89 quenched the two films, and PET-MAD relaxed them, and then, with every mass set to 25 u, melted the middle of the stack at 5000 K, held it at 3200 K for 4.5 ps, cooled it to 1400 K in 9 ps and then to 100 K, and relaxed it. r²SCAN in VASP at 420 eV (PAW, Γ point, dipole correction) then relaxed it for up to 12 steps, towards 0.12 eV/Å. Atoms tagged 0 stayed where the potentials put them, and those tagged 2 moved as one body. A threshold shift is the vacuum step of a blank, which is the same stack with a layer of HfO₂, less this stack's. The learned potential is poor for open 4f shells, so it melted Lu in place of Yb, and only the DFT relaxation tells the two apart. There Yb is trivalent, with its 4f electrons held in the core, so their levels are left out of the gap. Our DFT code has no PAW file of Eu, Gd or Yb with 4f in the core, so VASP calculated these cells. The undoped ones are our DFT code's.", "check_against_measurements": "This method missed its check: for six elements, differences between mean shifts were 0.32 V off, where 0.25 was allowed and predicting no change gives 0.44. That supports a large change's direction, and not its size. The other quantities are unchecked. No measured shift was compared for Hg. No measured shift was compared for Yb.", "limits": "There is no silicon channel, gate metal or fixed charge, and the layer was put at the interface by hand. The potentials have no explicit long-range electrostatics. PET-MAD's energies favour large dipoles more than r²SCAN's do, so it probably exaggerates differences between layers. The slab's free faces can set its gap. The melt's height is fixed by an assumed volume for each oxide, which the added thickness mostly repeats.", "note": "This is one small glass. Its step scatters from glass to glass by 0.6 to 1.2 V, depending on the layer, so only the mean of many is a prediction. A state's shares are of its weight inside VASP's PAW spheres, and another division would give other shares.", "zero_of_the_shifts": "The blank only adds HfO₂ to HfO₂, which should shift nothing, yet its vacuum step lies 0.26 ± 0.05 V from that of the stack with no layer, for an unknown cause. So the zero of these shifts is unsure by about that much, and those from the blank were mostly more negative than the measured ones.", "left_out_of_the_mean_because": "the gap was under 0.2 eV", "r2SCAN": {"vacuum_step_hafnia_less_silica_eV": -1.167, "slab_gap_eV": 0.009, "highest_filled_state_shares": {"Si": 0.0, "O": 0.92, "Hf": 0.05, "Hg": 0.02, "Yb": 0.02}, "lowest_empty_state_shares": {"Si": 0.0, "O": 0.91, "Hf": 0.04, "Hg": 0.03, "Yb": 0.02}, "threshold_shift_V": -0.377, "largest_force_left_eV_per_angstrom": 0.374, "dopants": {"Hg": {"effective_coordination_number": 1.56, "oxygen_bond_angstrom": 2.1, "share_of_its_oxygens_on_Si": 0.2, "share_of_its_oxygens_on_Hf": 0.6}, "Yb": {"effective_coordination_number": 5.19, "oxygen_bond_angstrom": 2.21, "share_of_its_oxygens_on_Si": 0.38, "share_of_its_oxygens_on_Hf": 0.81}}, "Si_O_Si_bridges": 42, "oxygens_on_one_Si": 12, "O_O_bonds": 0}, "structure_from_the_learned_potentials": {"cell_angstrom": [10.5, 10.5, 29.0], "elements": "Si O Si Si Si O O O O Si O O Si O O O O O Si O O Si O O Si Si O Si O Si O O O O Si O O Si O Si O O O Si Si O Si Si Si O Si O O O Si O O O O O O O O Si O O O O O Si O O Hf O Hf O O O O O O Hf O O O Hf Hf O Hf O O Hf Hf Hf O O Hf O Hf O O Hf Hf Hf O Hf O O O Hf O O Hf Hf Hf O O O O O O Hf O O Hf O O O O O O O O O O Hf O O Hf Hf O O O O Hg O Yb O O O O Hg O O Hg O O Hg O Yb Yb Yb", "tags": "000010011100010000011100110110011101101110000110110000111001101111001000221212122212212122222111211121122122221122122121122111222221111112111111111111111111111111", "positions_angstrom": [[8.664, 9.329, 6.291], [10.185, 8.838, 6.23], [7.684, 6.596, 6.144], [7.259, 2.282, 8.57], [0.405, 7.917, 11.816], [2.057, 10.131, 6.212], [5.978, 1.662, 7.776], [2.909, 5.297, 11.109], [4.31, 7.436, 12.019], [2.754, 2.352, 9.198], [9.453, 3.037, 5.297], [3.985, 9.291, 7.687], [4.941, 5.082, 6.317], [10.205, 10.437, 9.551], [10.035, 4.465, 7.546], [1.264, 8.725, 8.276], [8.048, 9.364, 7.811], [1.68, 3.224, 8.344], [7.469, 8.053, 8.611], [3.84, 9.92, 13.073], [3.618, 7.256, 9.49], [3.595, 10.209, 14.665], [6.226, 5.941, 5.801], [8.746, 0.332, 5.681], [5.257, 4.358, 9.24], [4.033, 6.398, 10.808], [8.416, 2.32, 7.455], [9.189, 0.805, 10.532], [4.131, 3.205, 9.423], [5.539, 1.998, 6.231], [4.389, 0.881, 5.96], [0.938, 6.448, 12.223], [10.131, 7.843, 10.327], [7.877, 1.396, 9.758], [3.386, 0.126, 7.002], [2.158, 1.955, 10.651], [0.53, 5.01, 9.98], [2.026, 5.938, 6.165], [8.646, 10.401, 11.719], [4.72, 9.042, 11.991], [6.743, 3.698, 9.17], [6.88, 1.986, 5.308], [7.811, 8.13, 5.543], [4.512, 8.522, 8.989], [0.859, 4.606, 8.46], [10.067, 2.055, 11.073], [1.015, 2.215, 11.824], [1.22, 8.806, 6.654], [1.333, 5.131, 11.386], [5.318, 5.421, 10.482], [9.922, 4.499, 5.918], [8.8, 5.603, 5.522], [1.813, 5.718, 7.766], [5.887, 7.891, 8.47], [0.554, 4.604, 16.533], [1.098, 3.806, 12.244], [5.748, 0.385, 17.718], [4.932, 5.23, 7.921], [3.539, 5.602, 5.699], [1.475, 9.009, 11.115], [1.142, 1.383, 13.159], [0.9, 5.006, 5.401], [4.622, 9.441, 10.377], [0.558, 9.067, 9.698], [7.641, 8.093, 10.17], [6.698, 7.713, 15.008], [4.967, 3.49, 6.007], [1.839, 7.519, 5.912], [9.882, 8.327, 12.976], [8.409, 1.913, 5.884], [7.998, 6.759, 7.759], [3.024, 1.074, 8.245], [6.219, 5.166, 22.177], [7.33, 3.416, 21.886], [6.842, 10.434, 19.327], [10.052, 10.414, 21.689], [3.785, 4.767, 19.508], [7.661, 1.667, 23.7], [9.845, 1.27, 16.263], [4.852, 1.664, 23.652], [10.051, 3.409, 21.685], [3.554, 10.414, 23.275], [1.863, 2.042, 17.49], [2.082, 10.413, 21.883], [7.332, 10.418, 21.887], [1.226, 6.794, 19.049], [0.967, 1.663, 22.166], [3.25, 7.356, 18.69], [0.969, 8.664, 22.168], [2.41, 8.665, 23.698], [2.41, 1.666, 23.692], [8.806, 3.414, 23.273], [0.969, 5.162, 22.167], [10.052, 1.782, 18.133], [0.957, 1.846, 19.938], [2.155, 9.665, 15.247], [6.22, 8.668, 22.175], [1.714, 5.064, 17.623], [2.207, 3.574, 19.133], [1.069, 5.055, 20.055], [4.803, 10.416, 21.692], [4.988, 6.808, 19.537], [2.999, 8.359, 16.787], [8.806, 10.416, 23.275], [7.663, 5.165, 23.703], [3.915, 1.361, 17.35], [10.104, 1.665, 23.645], [4.853, 5.165, 23.651], [2.081, 6.914, 21.885], [6.216, 1.667, 22.176], [4.679, 3.16, 17.446], [6.288, 5.219, 20.035], [3.555, 6.913, 23.277], [3.552, 3.414, 23.276], [1.896, 0.024, 19.529], [10.049, 6.913, 21.685], [4.853, 8.663, 23.648], [4.622, 9.472, 15.692], [2.41, 5.164, 23.697], [1.267, 8.649, 20.047], [6.142, 1.674, 20.118], [8.809, 6.914, 23.276], [7.663, 8.67, 23.702], [0.331, 10.33, 18.304], [5.363, 3.399, 19.402], [3.534, 1.277, 15.216], [4.802, 6.914, 21.692], [10.104, 5.162, 23.642], [4.802, 3.414, 21.693], [2.082, 3.416, 21.88], [10.105, 8.659, 23.644], [7.81, 9.187, 17.996], [10.401, 5.783, 15.7], [3.168, 10.026, 18.103], [7.691, 5.482, 16.078], [7.991, 8.51, 12.002], [5.998, 8.584, 20.008], [7.331, 6.917, 21.892], [5.757, 6.204, 15.794], [9.737, 8.756, 17.582], [5.167, 4.69, 14.579], [1.131, 7.893, 17.249], [7.144, 3.561, 18.261], [9.671, 6.954, 18.568], [3.265, 4.23, 15.008], [9.992, 3.818, 17.55], [6.868, 9.566, 16.052], [1.328, 3.615, 15.417], [7.944, 6.587, 12.76], [3.835, 6.828, 15.951], [3.552, 1.96, 19.403], [7.253, 4.656, 12.577], [7.005, 1.002, 15.09], [6.225, 9.207, 12.512], [7.189, 2.392, 16.611], [9.06, 8.714, 15.766], [6.019, 6.567, 17.825], [7.106, 2.265, 13.427], [8.463, 1.072, 18.962], [1.165, 1.367, 15.256], [8.856, 6.849, 14.784], [7.982, 5.493, 18.168]]}, "structure_after_r2SCAN": {"cell_angstrom": [10.5, 10.5, 29.0], "elements": "Si O Si Si Si O O O O Si O O Si O O O O O Si O O Si O O Si Si O Si O Si O O O O Si O O Si O Si O O O Si Si O Si Si Si O Si O O O Si O O O O O O O O Si O O O O O Si O O Hf O Hf O O O O O O Hf O O O Hf Hf O Hf O O Hf Hf Hf O O Hf O Hf O O Hf Hf Hf O Hf O O O Hf O O Hf Hf Hf O O O O O O Hf O O Hf O O O O O O O O O O Hf O O Hf Hf O O O O Hg O Yb O O O O Hg O O Hg O O Hg O Yb Yb Yb", "tags": "000010011100010000011100110110011101101110000110110000111001101111001000221212122212212122222111211121122122221122122121122111222221111112111111111111111111111111", "positions_angstrom": [[8.664, 9.329, 6.291], [10.185, 8.838, 6.23], [7.684, 6.596, 6.144], [7.259, 2.282, 8.57], [0.514, 7.971, 11.825], [2.057, 10.131, 6.212], [5.978, 1.662, 7.776], [2.939, 5.319, 11.16], [4.366, 7.475, 12.002], [2.779, 2.365, 9.18], [9.453, 3.037, 5.297], [3.985, 9.291, 7.687], [4.941, 5.082, 6.317], [10.252, 10.468, 9.549], [10.035, 4.465, 7.546], [1.264, 8.725, 8.276], [8.048, 9.364, 7.811], [1.68, 3.224, 8.344], [7.469, 8.053, 8.611], [3.988, 10.014, 12.943], [3.611, 7.269, 9.507], [3.769, 10.314, 14.515], [6.226, 5.941, 5.801], [8.746, 0.332, 5.681], [5.273, 4.367, 9.237], [4.064, 6.411, 10.817], [8.416, 2.32, 7.455], [9.223, 0.837, 10.502], [4.152, 3.208, 9.419], [5.539, 1.998, 6.231], [4.389, 0.881, 5.96], [0.94, 6.464, 12.221], [10.125, 7.937, 10.397], [7.887, 1.385, 9.748], [3.386, 0.126, 7.002], [2.198, 1.97, 10.639], [0.558, 5.025, 9.986], [2.026, 5.938, 6.165], [8.689, 10.468, 11.733], [4.844, 9.058, 11.918], [6.757, 3.698, 9.174], [6.88, 1.986, 5.308], [7.811, 8.13, 5.543], [4.512, 8.522, 8.989], [0.859, 4.606, 8.46], [10.095, 2.105, 11.014], [1.041, 2.234, 11.773], [1.22, 8.806, 6.654], [1.361, 5.144, 11.393], [5.335, 5.436, 10.469], [9.922, 4.499, 5.918], [8.8, 5.603, 5.522], [1.813, 5.718, 7.766], [5.887, 7.891, 8.47], [0.79, 4.636, 16.372], [1.116, 3.81, 12.24], [6.004, 0.444, 17.528], [4.932, 5.23, 7.921], [3.539, 5.602, 5.699], [1.586, 9.005, 11.065], [1.153, 1.344, 13.077], [0.9, 5.006, 5.401], [4.688, 9.475, 10.33], [0.6, 9.099, 9.698], [7.665, 8.1, 10.16], [6.966, 7.794, 14.825], [4.967, 3.49, 6.007], [1.839, 7.519, 5.912], [10.029, 8.452, 12.993], [8.409, 1.913, 5.884], [7.998, 6.759, 7.759], [3.024, 1.074, 8.245], [6.379, 5.238, 21.946], [7.491, 3.488, 21.656], [7.053, 10.485, 19.15], [10.212, 10.486, 21.458], [4.026, 4.826, 19.217], [7.822, 1.739, 23.47], [9.96, 1.461, 16.157], [5.013, 1.736, 23.422], [10.211, 3.481, 21.454], [3.715, 10.485, 23.045], [2.1, 2.143, 17.356], [2.243, 10.485, 21.653], [7.493, 10.49, 21.656], [1.472, 6.867, 18.835], [1.128, 1.735, 21.935], [3.48, 7.439, 18.505], [1.129, 8.735, 21.937], [2.571, 8.736, 23.467], [2.57, 1.738, 23.461], [8.967, 3.485, 23.043], [1.129, 5.234, 21.936], [10.226, 1.898, 18.036], [1.164, 1.908, 19.753], [2.341, 9.738, 15.107], [6.38, 8.74, 21.944], [1.954, 5.131, 17.437], [2.418, 3.67, 18.938], [1.299, 5.133, 19.855], [4.963, 10.488, 21.462], [5.224, 6.878, 19.297], [3.235, 8.436, 16.61], [8.966, 10.488, 23.044], [7.824, 5.236, 23.472], [4.197, 1.355, 17.108], [10.265, 1.736, 23.414], [5.014, 5.237, 23.42], [2.241, 6.985, 21.654], [6.377, 1.739, 21.945], [4.966, 3.151, 17.181], [6.488, 5.279, 19.825], [3.716, 6.984, 23.046], [3.713, 3.485, 23.045], [2.069, 0.083, 19.311], [10.21, 6.984, 21.454], [5.013, 8.735, 23.417], [4.82, 9.646, 15.568], [2.57, 5.235, 23.466], [1.41, 8.733, 19.82], [6.304, 1.75, 19.897], [8.969, 6.986, 23.045], [7.823, 8.742, 23.471], [0.534, 10.471, 18.06], [5.598, 3.477, 19.122], [3.659, 1.384, 15.044], [4.962, 6.986, 21.461], [10.265, 5.234, 23.411], [4.962, 3.486, 21.462], [2.242, 3.487, 21.649], [10.265, 8.731, 23.413], [8.091, 9.34, 17.88], [10.664, 5.787, 15.485], [3.362, 10.114, 17.92], [7.943, 5.564, 15.899], [8.133, 8.498, 11.953], [6.188, 8.658, 19.802], [7.491, 6.989, 21.661], [6.002, 6.276, 15.579], [9.984, 8.819, 17.45], [5.402, 4.736, 14.441], [1.373, 7.978, 17.077], [7.365, 3.619, 18.019], [9.923, 6.999, 18.368], [3.491, 4.23, 14.813], [10.22, 3.917, 17.434], [7.131, 9.637, 15.891], [1.555, 3.582, 15.316], [8.212, 6.572, 12.618], [4.127, 6.962, 15.767], [3.798, 2.049, 19.138], [7.652, 4.581, 12.317], [7.319, 0.971, 14.845], [6.354, 9.169, 12.437], [7.452, 2.443, 16.32], [9.293, 8.758, 15.674], [6.276, 6.651, 17.617], [7.574, 2.12, 13.057], [8.673, 1.199, 18.919], [1.289, 1.344, 15.132], [9.131, 6.91, 14.597], [8.244, 5.544, 17.966]]}, "run_times": ["melt and quench of 2 cells with the learned potential PET-MAD, 64 runs (162 atoms): 2,066 to 5,110 s each on 4 vCPUs (AMD EPYC, Intel Xeon).", "r²SCAN relaxation in VASP, 114 runs (162 atoms): 1,235 to 19,064 s each on 16 vCPUs (AMD EPYC, Intel Xeon).", "HSE06 single point in VASP, 3 runs (162 atoms): 1,603 to 1,974 s each on 16 vCPUs (AMD EPYC)."]}